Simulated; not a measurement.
{"formula": "Hf2(PO4)2(SO4)", "space_group": "Cc", "property": "electric field gradients and quadrupole couplings", "method": {"name": "r²SCAN", "program": "dft", "known_error": "In our tests on 74 crystals, 83 quadrupole couplings of various elements lay typically 10% from the measured ones, and within 25% four times in five, though small ones can be far off."}, "notes": ["The gradients are for atoms at rest. Vzz is the tensor's principal value of largest size. A coupling is the size of eQVzz/h, for the isotope's tabulated quadrupole moment Q (Stone, IAEA, INDC(NDS)-0833, 2021). A site's number counts its element's sites in the structure's order.", "Spin–orbit coupling is left out, which can move the gradients at and beside Hf. In our tests it moved some heavy elements' by next to nothing, and Bi's in Bi₂Se₃ by over half.", "The remaining notes are on the crystal's structure and ground state.", "The gap in r²SCAN is typically 20 to 30% too narrow, by our tests."], "structure": {"cell": {"a": 15.363, "b": 8.843, "c": 9.178, "beta": 124.27}, "sites": [["Hf", "4a", 0, 0.2397, 0], ["Hf", "4a", 0.2163, 0.2516, 0.6455], ["P", "4a", 0.1081, 0.0335, 0.8229], ["P", "4a", 0.2479, 0.3921, 0.3245], ["S", "4a", 0.4642, 0.1054, 0.8215], ["O", "4a", 0.0383, 0.1346, 0.8528], ["O", "4a", 0.0341, 0.0641, 0.1603], ["O", "4a", 0.0578, 0.3263, 0.4772], ["O", "4a", 0.1481, 0.3238, 0.1642], ["O", "4a", 0.1771, 0.0674, 0.483], ["O", "4a", 0.1761, 0.1324, 0.7888], ["O", "4a", 0.2485, 0.3671, 0.49], ["O", "4a", 0.2497, 0.4378, 0.7953], ["O", "4a", 0.3451, 0.3168, 0.3492], ["O", "4a", 0.3718, 0.1765, 0.804], ["O", "4a", 0.4614, 0.0576, 0.3474], ["O", "4a", 0.4623, 0.1299, 0.6622]], "relaxed_in": "r²SCAN", "starting_structure": "a calculated one from the Materials Project"}, "values": {"sites": {"Hf1": {"Vzz_1e21_V_per_m2": -17.2, "asymmetry": 0.3, "isotope": "177Hf", "quadrupole_coupling_size_MHz": 1400, "highest_NQR_line_MHz": 297}, "Hf2": {"Vzz_1e21_V_per_m2": 27.4, "asymmetry": 0.14, "isotope": "177Hf", "quadrupole_coupling_size_MHz": 2232, "highest_NQR_line_MHz": 477}, "P1": {"Vzz_1e21_V_per_m2": -0.95, "asymmetry": 0.25}, "P2": {"Vzz_1e21_V_per_m2": 0.7, "asymmetry": 0.21}, "S": {"Vzz_1e21_V_per_m2": -1.04, "asymmetry": 0.77, "isotope": "33S", "quadrupole_coupling_size_MHz": 1.75, "highest_NQR_line_MHz": 0.959}, "O1": {"Vzz_1e21_V_per_m2": 9.53, "asymmetry": 0.05, "Vzz_axis": "towards a neighbouring P", "isotope": "17O", "quadrupole_coupling_size_MHz": 5.9, "highest_NQR_line_MHz": 1.77}, "O2": {"Vzz_1e21_V_per_m2": 9.44, "asymmetry": 0.04, "Vzz_axis": "towards a neighbouring P", "isotope": "17O", "quadrupole_coupling_size_MHz": 5.84, "highest_NQR_line_MHz": 1.75}, "O3": {"Vzz_1e21_V_per_m2": 14.6, "asymmetry": 0.02, "Vzz_axis": "towards a neighbouring S", "isotope": "17O", "quadrupole_coupling_size_MHz": 9.02, "highest_NQR_line_MHz": 2.7}, "O4": {"Vzz_1e21_V_per_m2": 9.54, "asymmetry": 0.01, "Vzz_axis": "towards a neighbouring P", "isotope": "17O", "quadrupole_coupling_size_MHz": 5.9, "highest_NQR_line_MHz": 1.77}, "O5": {"Vzz_1e21_V_per_m2": 9.56, "asymmetry": 0.11, "Vzz_axis": "towards a neighbouring P", "isotope": "17O", "quadrupole_coupling_size_MHz": 5.92, "highest_NQR_line_MHz": 1.77}, "O6": {"Vzz_1e21_V_per_m2": 9.46, "asymmetry": 0.1, "Vzz_axis": "towards a neighbouring P", "isotope": "17O", "quadrupole_coupling_size_MHz": 5.86, "highest_NQR_line_MHz": 1.75}, "O7": {"Vzz_1e21_V_per_m2": 9.35, "asymmetry": 0.08, "Vzz_axis": "towards a neighbouring P", "isotope": "17O", "quadrupole_coupling_size_MHz": 5.79, "highest_NQR_line_MHz": 1.73}, "O8": {"Vzz_1e21_V_per_m2": 9.39, "asymmetry": 0.08, "Vzz_axis": "towards a neighbouring P", "isotope": "17O", "quadrupole_coupling_size_MHz": 5.81, "highest_NQR_line_MHz": 1.74}, "O9": {"Vzz_1e21_V_per_m2": 9.45, "asymmetry": 0.03, "Vzz_axis": "towards a neighbouring P", "isotope": "17O", "quadrupole_coupling_size_MHz": 5.85, "highest_NQR_line_MHz": 1.76}, "O10": {"Vzz_1e21_V_per_m2": 14.5, "asymmetry": 0.05, "Vzz_axis": "towards a neighbouring S", "isotope": "17O", "quadrupole_coupling_size_MHz": 8.95, "highest_NQR_line_MHz": 2.68}, "O11": {"Vzz_1e21_V_per_m2": 14.4, "asymmetry": 0.03, "Vzz_axis": "towards a neighbouring S", "isotope": "17O", "quadrupole_coupling_size_MHz": 8.9, "highest_NQR_line_MHz": 2.67}, "O12": {"Vzz_1e21_V_per_m2": 14.4, "asymmetry": 0.04, "Vzz_axis": "towards a neighbouring S", "isotope": "17O", "quadrupole_coupling_size_MHz": 8.91, "highest_NQR_line_MHz": 2.67}}}, "ground_state": {"method": "r²SCAN", "program": "dft", "energy_above_hull_meV_per_atom": 0, "magnetic_order": "none"}, "notes_on_the_results": {"notes": ["By Löwdin's projections, O10's p orbital along the axis of Vzz holds 1.45 electrons, and the two across it 1.78 each on average; O12's p orbital along the axis of Vzz holds 1.45 electrons, and the two across it 1.78 each on average; O3's p orbital along the axis of Vzz holds 1.45 electrons, and the two across it 1.79 each on average. These counts move charge from anions to cations, so they compare only between sites with like neighbours, and to about 0.03 electron. In our tests such counts followed large changes of a gradient, but not always those of about 10%."]}, "run_times": {"this_property": ["r²SCAN single point with electric field gradients (34 atoms, 72 k-points): 28 s on 16 vCPUs (AMD EPYC).", "r²SCAN single point (34 atoms, 72 k-points): 38 s on 16 vCPUs (AMD EPYC).", "Together these used 18 vCPU-minutes."]}}